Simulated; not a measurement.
{"fragment": "Cl", "formula": "Cl", "covered_by": "N*, 6 in the cell, or 5.4 a nm²", "face": "CoSi₂(111)", "about": "Part of a network of reactions for the thermal atomic layer deposition of CoSi2 on itself. The slab was cut from the crystal at rev-vdW-DF2's lattice (a = 5.349 Å), and is 10.7 Å thick, with its lowest 50% of atoms held and Si outermost. In rev-vdW-DF2 it had the lowest surface energy of 18 endings of 9 low-index faces that aren't polar, each in its smallest cell, at chemical potentials midway between those of the film's equilibria with its two neighbouring solids. In rev-vdW-DF2's tests of this slab with Cl, CO and an adatom, a finer k-mesh than the energies' moved an energy of adsorption by up to 0.02 eV (1.6%), a wider cell (where the site was the same) by 0.01 eV (1.2%), and more held layers by 0.09 eV (7.5%), where the percentages are of those energies' mean size.", "method": "Plane-wave PAW DFT in our DFT code. rev-vdW-DF2 made the structures and vibrations, from starts that learned potentials proposed, and r²SCAN+rVV10, optB88-vdW and RPBE are single points on those structures. optB88-vdW is close kin to rev-vdW-DF2, so their agreement shows little. RPBE has no dispersion, so it binds large fragments too weakly, to the slab and to each other. A star marks what is adsorbed. Energies are electronic, with no zero-point energy unless they say so. PET-MAD ran with D3 dispersion. The slab is Co36Si72, with its lowest 54 atoms held, in a cell of 1.12 nm² by 27.5 Å, with a dipole correction. Its k-mesh is 2×2 shifted for structures and 3×3 shifted for energies, which are extrapolated from a Gaussian smearing of 0.2 eV. Each energy had a search for lower electronic states. rev-vdW-DF2's also tested for a magnet, and the other methods have spin only where it found one. In a bond or a structure the slab's atoms are marked (s) and the layer's (l), and z is from the slab's highest atom under the layer alone. Atoms count as bonded within 1.22 times the sum of their covalent radii plus 0.1 Å, and hollows of different stacking aren't told apart. Wavenumbers are with the slab held still, so by the reduced mass the stretch of a bond to one of its atoms is too low, by up to about half where that atom is much the lighter. The layer is held still too, so the stretch of a heavy atom's bond to one of its light atoms can be several times too low. The layer's copies are spectators, and whatever the equation names is added to them. Every structure has that same count, which stay whole on the slab but are arranged anew, and its energy is taken against the layer alone, as its own search arranged it, which needn't be the lowest way. What is added can squeeze the spectators into the rest of a small cell, which can cost more than on a wide face at this coverage. Only a metal atom that is added, bare or in a complex, may bond to spectators, and not if one of its ligands is their like. Any other bond to one counts as another species, and so as another step. Whether such a layer would form, or last at a process's temperature, isn't tested here.", "the_layer_alone_in_rev-vdW-DF2": {"copies_by_their_bonds": {"N to 1 Co and 2 Si": 4, "N to 2 Co and 2 Si": 1, "N to 1 Co and 3 Si": 1}, "copies_under_a_slab_atom": 1, "it_rebuilds_the_face": "It moves atoms of the slab by up to about 1.5 Å."}, "known_errors": ["Against 9 binding energies of H, O and small molecules on Ru, Rh and Ir, derived from measurements, the mean absolute error was 0.33 eV (29% of the mean size) in rev-vdW-DF2, 0.49 (43%) in r²SCAN+rVV10, 0.33 (29%) in optB88-vdW and 0.29 (25%) in RPBE. In rev-vdW-DF2, all of them were too strong. RPBE's error is mostly that of NH₃ and two alkanes, which it binds too weakly or not at all. In rev-vdW-DF2, 7 differences between them of over 0.2 eV (0.61 on average) were 25% off, and 100% had the right sign. So rev-vdW-DF2 missed our pass mark (0.2 eV and 25%, with differences under 50% off and 85% right in sign). Trends between faces are barely tested. No measured case had a halogen, a precursor or a large ligand, or was on Mo or a compound.", "That check is of clean faces. Among spectators only two values were checked, water's binding among O on Ru and CO's barrier to burning among O on Rh (with 0.44 of a layer, against the measured 0.5), and the mean absolute error was 0.18 eV (20% of the mean size) in rev-vdW-DF2, 0.33 (37%) in r²SCAN+rVV10, 0.18 (21%) in optB88-vdW and 0.27 (30%) in RPBE. These are too few for a pass.", "A lower arrangement may exist. A fragment that is no step's reactant has seldom had such a start.", "Of 161 random states and tops on covered faces, a search twice as long from another seed found one lower by over 0.1 eV for 29 (18%), by 1.12 eV at most, and only a higher one for 25. It found one for 1 of the 2 that had none.", "In 14 random cases with no spin in the narrower cells, VASP's r²SCAN+rVV10 gave the saddles' heights over their two ends within 0.008 eV of this program's on average (1.0% of their mean size), and 0.04 eV at worst."], "search": "The learned potential PET-MAD relaxed 121 starts, and then 96 changes to the lowest. Some were set aside, as one of the slab's atoms left its site (13 starts). Another learned potential relaxed the lowest again. DFT relaxed 5 of the proposed structures. The given state is from one that was taken from the path of a step.", "reaction": "Cl(g) → Cl*", "its_energy_eV": {"covered": {"rev-vdW-DF2": -3.32, "r²SCAN+rVV10": -3.35, "optB88-vdW": -3.32, "RPBE": -2.89, "range": "0.46 eV, 14% of their mean size (0.03 eV without RPBE)", "signs": "agree"}, "clean": {"rev-vdW-DF2": -3.22, "r²SCAN+rVV10": -3.37, "optB88-vdW": -3.16, "RPBE": -2.75}}, "rise_from_the_clean_face_eV": {"r²SCAN+rVV10": 0.02, "optB88-vdW": -0.17, "RPBE": -0.14, "signs": "too near zero to tell"}, "in_rev-vdW-DF2": {"bonded": "Cl to 1 Si", "bonded_on_the_clean_face": "Cl to 1 Co and 1 Si", "bonds_to_the_slab_Å": {"Cl1–Si(s)": [2.1]}, "bader_charge_e": -0.72, "work_function_eV": {"the_layer_alone": 5.05, "with_it": 5.25}, "to_the_nearest_spectators_Å": ["Cl1–N(l) 3.39", "Cl1–N(l) 3.93", "Cl1–N(l) 5.09"], "structure_Å": "Cl1 0.00 0.00 1.23; Si(s) 0.01 -0.02 -0.87; N(l) 0.75 -3.10 0.07; N(l) -1.88 -2.91 -0.64; N(l) -4.52 -0.83 -0.97"}, "doubts": ["Some of these results are doubtful; see the notes after them."], "notes_on_the_results": {"doubts": ["Cl*, with the layer, moves an atom of the slab by about 1.72 Å, so it doesn't simply lie on the face as that was cut.", "The layer itself may not last. In rev-vdW-DF2 a structure of it in which one of the slab's atoms left its site lay 0.71 eV lower, and was set aside."]}, "run_times": ["a search for a fragment's layers with the learned potential PET-MAD (126 atoms): 3,873 s on 16 vCPUs (AMD EPYC).", "anneals by molecular dynamics, and relaxations with a learned potential, and not DFT (114 atoms): 159 s on one shared H100.", "relaxations with a learned potential, and not DFT, 2 runs (114 to 115 atoms): 1 to 2 s each on one shared H100.", "rev-vdW-DF2 relaxation of a slab in our DFT code, 10 runs (114 to 115 atoms): 79 to 273 s each on 16 vCPUs (AMD EPYC, Intel Xeon).", "rev-vdW-DF2 single point on a slab in our DFT code, with a search for lower electronic states, 6 runs (114 to 115 atoms): 56 to 723 s each on 16 vCPUs (AMD EPYC, Intel Xeon).", "a search for a fragment's poses with the learned potential PET-MAD (109 atoms): 85 s on 16 vCPUs (AMD EPYC).", "a search for a fragment's poses among spectators with the learned potential PET-MAD (115 atoms): 963 s on 16 vCPUs (AMD EPYC).", "r²SCAN+rVV10 single point on a slab in our DFT code, with a search for lower electronic states, 3 runs (114 to 115 atoms): 145 to 383 s each on 16 vCPUs (AMD EPYC, Intel Xeon).", "optB88-vdW single point on a slab in our DFT code, with a search for lower electronic states, 3 runs (114 to 115 atoms): 40 to 79 s each on 16 vCPUs (AMD EPYC, Intel Xeon).", "RPBE single point on a slab in our DFT code, with a search for lower electronic states, 3 runs (114 to 115 atoms): 74 to 95 s each on 16 vCPUs (Intel Xeon).", "rev-vdW-DF2 force constants of an adsorbate by finite differences in our DFT code (115 atoms): 136 s on 16 vCPUs (Intel Xeon)."]}